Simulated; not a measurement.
{"formula": "La3AlO6", "space_group": "Cmc2_1", "property": "spin–orbit splittings at the band edges", "method": {"name": "r²SCAN with spin–orbit coupling", "program": "dft", "known_error": "In our tests on 11 semiconductors with no atom heavier than tellurium, r²SCAN's split-off energies were typically 5% under the measured ones (in Carrier and Wei, arXiv:cond-mat/0403409), while its gaps are usually too narrow, and its spin splittings have had only one test against measurement (Sakano et al., arXiv:1205.3005)."}, "notes": ["The bands, and so the gap, were made self-consistent with spin–orbit coupling, with no atom moved.", "Coordinates of k are in the reciprocal axes of the conventional cell.", "The remaining notes are on the crystal's structure and ground state.", "The gap in r²SCAN is typically 20 to 30% too narrow, by our tests."], "values": {"r²SCAN_gap_without_the_coupling_eV": 4.72, "r²SCAN_gap_with_the_coupling_eV": 4.72, "valence_top_at": "near k = (0, 0.08, 0)", "conduction_bottom_at": "Γ", "valence_spin_splitting_meV": 12, "valence_spin_splitting_coefficient_α_eV_Å": 0.13, "conduction_spin_splitting_meV": 0, "conduction_spin_splitting_coefficient_α_eV_Å": "under 0.05"}, "structure": {"cell": {"a": 9.367, "b": 11.781, "c": 5.637}, "sites": [["La", "4a", 0, 0.1062, 0], ["La", "8b", 0.1929, 0.3924, 0.0356], ["Al", "4a", 0, 0.307, 0.5763], ["O", "4a", 0, 0.2876, 0.2642], ["O", "4a", 0, 0.4487, 0.6876], ["O", "8b", 0.147, 0.2418, 0.7259], ["O", "8b", 0.159, 0.0107, 0.2714]], "relaxed_in": "r²SCAN", "starting_structure": "a calculated one from the Materials Project"}, "ground_state": {"method": "r²SCAN", "program": "dft", "energy_above_hull_meV_per_atom": 22, "magnetic_order": "none"}, "notes_on_the_results": {"notes": ["Without the coupling, neither edge is a threefold level that lies clear of the other bands, so no split-off energy is given.", "Spins at the valence edge: the band's two branches lie 12 meV apart. The edge lies 0.044 Å⁻¹ from Γ, where time reversal makes them meet, and 2.7 meV higher than the band there. Near Γ they part by 2αk, with a linear coefficient α of 0.13 eV Å along [0 1 0] and next to nothing across it. The spins keep mostly to one axis, along [1 0 0]. Their component along it makes up 99% of their squared length, with each direction of k weighted by its splitting squared.", "Spins at the conduction edge: the band's two branches lie within 1 meV of each other. Near Γ they have no splitting that is linear in k, or one with a coefficient under 0.05 eV Å."]}, "run_times": {"this_property": ["r²SCAN+SOC single point with band energies (20 atoms, 32 k-points, with a search for the band edges): 13 min on 16 vCPUs (Intel Xeon)."]}}